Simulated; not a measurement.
{"formula": "Sr2TiO4", "space_group": "I4/mmm", "property": "relaxed structure and ground state", "method": {"name": "rev-vdW-DF2", "program": "VASP 6.6.1", "in_general": "The crystal is relaxed with density functional theory in VASP, a plane-wave PAW code, using rev-vdW-DF2, a nonlocal van der Waals functional, with spin. DFT starts from a learned potential's guess (PET-MAD or PET-OMat) where that lies near the starting structure, and from the starting structure too where the guess goes far. A few collinear magnetic orders are tried wherever a moment survives, and the relaxation keeps the starting symmetry unless such an order lowers it. All this is at 0 K, for perfectly ordered crystals, without zero-point energy, spin–orbit coupling or a Hubbard U. VASP gives the energies, forces and stresses, and our own optimiser moves the atoms and the cell, with the stress corrected for the finite cutoff."}, "structure": {"cell": {"a": 3.89, "c": 12.593}, "sites": [["Sr", "4e", 0, 0, 0.3547], ["Ti", "2a", 0, 0, 0], ["O", "4c", 0, 0.5, 0], ["O", "4e", 0, 0, 0.1585]], "relaxed_in": "rev-vdW-DF2", "starting_structure": "a measured one from the Crystallography Open Database", "before_relaxation": {"space_group": "I4/mmm", "cell": {"a": 3.884, "c": 12.6}, "sites": [["Sr", "4e", 0, 0, 0.355], ["Ti", "2a", 0, 0, 0], ["O", "4c", 0, 0.5, 0], ["O", "4e", 0, 0, 0.152]]}}, "values": {"volume_Å3_per_atom": 13.61, "density_g_per_cm3": 5.0, "formation_energy_eV_per_atom": -3.277, "band_gap_eV": 2.01, "least_direct_gap_eV": 2.15, "magnetic_order": "none"}, "measured": ["Measured at an unlisted temperature: a = 3.884 Å and c = 12.600 Å (Miwa et al., Journal of the European Ceramic Society, 2007; COD 1517788). The relaxed volume is 0.2% larger. In the measured cell, the relaxed fractional coordinates put every atom within 0.09 Å of its measured place."], "notes_on_the_results": {"notes": ["Relaxed Sr₂TiO₄: space group I4/mmm, 7 atoms in the primitive cell, 13.61 Å³ per atom, 5.00 g/cm³", "Neighbours: Sr has 9 O (1 at 2.47, 4 at 2.67 and 4 at 2.76 Å). Ti has 6 O (4 at 1.95 and 2 at 2.00 Å) [TiO₆ octahedron]. O1 has 2 Ti at 1.95 Å (180° apart) and 4 Sr at 2.67 Å. O2 has 1 Ti at 2.00 Å and 5 Sr (1 at 2.47 and 4 at 2.76 Å). The shortest Sr–Ti distance is 3.30 Å, Sr–Sr 3.66 Å and Ti–Ti 3.89 Å.", "Formation energy: −3.277 eV per atom, from fcc Sr (space group Fm-3m), ω-Ti (space group P6/mmm; rev-vdW-DF2 puts this form 11 meV per atom lower than hcp Ti) and O₂ molecules.", "Magnetism: no moments survive from a start with parallel spins.", "Band gap (rev-vdW-DF2): 2.01 eV, indirect, from the zone-boundary point k = (0.5, 0.5, 0) to Γ. The least direct gap is 2.15 eV, at Γ. Here k is in the reciprocal axes of the conventional cell."]}, "run_times": {"this_calculation": ["VASP, rev-vdW-DF2 single point, 2 runs (7 atoms): 42 s (75 k-points, spin-polarised, light settings) and 55 s (243 k-points) on 16 vCPUs (AMD EPYC).", "The learned potential PET-OMat, finite-difference Hessian to precondition DFT's relaxation (7 atoms): 8 s on 4 vCPUs (AMD EPYC).", "VASP, rev-vdW-DF2 relaxation (7 atoms, 75 k-points, 3 steps): 47 s on 16 vCPUs (AMD EPYC).", "VASP, rev-vdW-DF2 single point with band energies (7 atoms, 100 k-points, bands at 82 k-points): 59 s on 16 vCPUs (AMD EPYC).", "Together these used 55 vCPU-minutes."]}}